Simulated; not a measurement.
{"formula": "Cs2LiInCl6", "space_group": "R-3m", "property": "Bader charges", "method": {"name": "r²SCAN+rVV10, with Bader's analysis of the density", "program": "our DFT code", "known_error": "In our tests on over 100 crystals, our DFT code's and VASP's mean charges of an element differed by 0.01 e in the median, and by about 0.3 e at most, in perchlorates, where our DFT code's match a calculation with all the electrons."}, "notes": ["A Bader charge is not an oxidation state: in a salt it's usually smaller, and in an alloy it also counts how the atoms share the space.", "Our own script averages the atoms' charges, and gives any maximum of the density on a bond between two like atoms of a non-metal or metalloid to those atoms.", "The remaining notes are on the crystal's structure and ground state.", "The gap of a halide in r²SCAN+rVV10 is typically 25 to 35% too narrow, by our tests."], "caution": "The crystal's structure or ground state is in some doubt; see the notes after the results.", "structure": {"cell": {"a": 7.253, "c": 35.947}, "sites": [["Cs", "6c", 0, 0, 0.1261], ["Cs", "6c", 0, 0, 0.2901], ["Li", "6c", 0, 0, 0.4119], ["In", "3a", 0, 0, 0], ["In", "3b", 0, 0, 0.5], ["Cl", "18h", 0.1604, 0.8396, 0.4579], ["Cl", "18h", 0.1639, 0.8361, 0.0405]], "relaxed_in": "r²SCAN+rVV10", "starting_structure": "a measured one from the Crystallography Open Database"}, "values": {"mean_charges_e": {"Cs": 0.88, "Li": 0.92, "In": 1.74, "Cl": -0.74}, "mean_basin_volumes_Å3": {"Cs": 36.0, "Li": 3.7, "In": 13.3, "Cl": 30.7}}, "ground_state": {"method": "r²SCAN+rVV10", "program": "our DFT code", "energy_above_hull_meV_per_atom": 0, "magnetic_order": "none"}, "notes_on_the_results": {"notes": ["The remaining notes are on the crystal's structure and ground state.", "Learned potentials relaxed some other structures of this formula and put them higher, and DFT didn't calculate them, so one may still be lower."]}, "run_times": {"this_property": ["Our DFT code, r²SCAN+rVV10 single point with Bader charges (20 atoms, 108 k-points): 13 s on 16 vCPUs (AMD EPYC)."]}}